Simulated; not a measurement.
{"formula": "Ca4RuO6", "space_group": "R-3c", "property": "surface energy and band edges", "of": {"face": "(0 1 -1 2)", "terminations": ["O, with 2 Ca at 1.19 Å beneath it as cut", "O, with Ca at 1.02 Å beneath it as cut"]}, "method": {"name": "r²SCAN on a slab", "program": "dft", "known_error": "Magnets with a gap are untested, and on ten faces of other crystals ionisation energies were on average 0.8 eV too low in r²SCAN and 0.4 eV off in HSE06, and up to 1.7 and 1.1 too low."}, "notes": ["Those differ slightly, which adds to the error of any difference between the runs, and can by itself fail a check.", "The slab was started in the crystal's magnetic order, and no other was tried at the face.", "The moments are sizes, for each element's outermost atoms, however deep those lie. Each is within a sphere whose radius is about 0.4 of its atom's shortest bond, so a change in that bond at the face changes the value by that alone.", "The cut isn't flat, but goes round some atoms.", "The cut breaks 26.1 Ca–O (2.32 to 2.77 Å) and 3.3 Ru–O (2.01 Å) bonds per nm², for the two new faces together.", "The slab's two sides differ, so its energy and stress are their means, and any pair of numbers is in the order of the terminations.", "The slab's atoms weren't shaken in DFT, so any distortion that orders the orbitals at the face may have been missed. In our tests with a U on six faces whose ions have a choice of orbitals, shaking lowered two surface energies, by 12 and 23%.", "The slab is bare and stoichiometric. A learned potential (PET-OMat) chose its cut and starting positions, from which r²SCAN relaxed it, with its middle held. A reconstruction may have been missed.", "The remaining notes are on the crystal's structure and ground state.", "r²SCAN can choose the wrong magnetic order, or give one to a crystal that really has none."], "caution": "The crystal's structure or ground state is in some doubt; see the notes after the results.", "values": {"mean_surface_energy_J_per_m2": 1.34, "ionisation_energy_eV": [3.72, 4.31], "electron_affinity_eV": [3.21, 3.8], "mean_tensile_surface_stress_averaged_over_directions_N_per_m": 1.3, "outer_atoms_move_out_from_slab_middle_A": [{"O": -0.44}, {"O": -0.15}], "moment_within_spheres_of_topmost_atoms_μB": [{"Ru": 1.08}, {"Ru": 1.02}], "their_moment_within_spheres_in_the_crystal_μB": [{"Ru": 1.14}, {"Ru": 1.14}]}, "structure": {"cell": {"a": 9.36, "c": 11.047}, "sites": [["Ca", "6a", 0, 0, 0.25], ["Ca", "18e", 0.359, 0, 0.25], ["Ru", "6b", 0, 0, 0], ["O", "36f", 0.0331, 0.1914, 0.397]], "relaxed_in": "r²SCAN", "starting_structure": "a calculated one from the Alexandria database", "slab": {"atoms": 110, "thickness_A": 22.8, "surface_cell": {"a": 6.54, "b": 9.36, "gamma": 90.0}}}, "ground_state": {"method": "r²SCAN", "program": "dft", "energy_above_hull_meV_per_atom": 15, "magnetic_order": "antiferromagnetic"}, "notes_on_the_results": {"notes": ["A calculation of the band edges in HSE06 failed.", "Another cut of this face gives 1.42 J/m², as the mean of its two sides.", "Another cut of this face gives 1.46 J/m².", "The remaining notes are on the crystal's structure and ground state.", "Without a U, the gap in r²SCAN of a compound with moments on an open d shell can be several times too narrow.", "The ground state leaves out spin–orbit coupling, which is strong on Ru, and can change or remove the moments, and with them the order and any gap."]}, "run_times": {"this_property": ["The learned potential PET-OMat, first guess at the structure, which DFT may not use (22 atoms): 9 s on 4 vCPUs (AMD EPYC).", "The learned potential PET-OMat, screening and relaxations of candidate slabs, 4 runs: from 70 s (at most 96 atoms, 1 face) to 4.3 min (at most 96 atoms, 10 faces) on 16 vCPUs, summing to 11 min.", "r²SCAN relaxation in a fixed cell, 8 runs (spin-polarised, cell with vacuum): from 53 s (66 atoms, 12 k-points, 4 steps) to 7.7 min (110 atoms, 12 k-points, 5 steps) on 16 vCPUs (AMD EPYC), summing to 28 min.", "r²SCAN single point, 16 runs (spin-polarised): from 21 s (22 atoms, 120 k-points) to 13 min (110 atoms, 15 k-points, cell with vacuum) on 16 vCPUs, summing to 49 min.", "r²SCAN single point, 2 runs (22 atoms, spin-polarised): 1.8 min (150 k-points) and 4.3 min (160 k-points) on 4 vCPUs.", "r²SCAN single point with band energies, 5 runs (spin-polarised): from 8 s (22 atoms, 80 k-points, bands at 1 k-point) to 13 min (110 atoms, 15 k-points, bands at 17 k-points, cell with vacuum) on 16 vCPUs (AMD EPYC), summing to 28 min.", "r²SCAN single point with band energies (22 atoms, 32 k-points, bands at 1 k-point, spin-polarised): 18 s on 4 vCPUs (AMD EPYC).", "HSE06 single point (22 atoms, 32 k-points, spin-polarised): 34 s on 16 vCPUs (AMD EPYC).", "HSE06 single point, unfinished, 3 runs (66 atoms, 6 k-points, spin-polarised, cell with vacuum): 5.0 h each on 16 vCPUs (AMD EPYC), summing to 15 h.", "HSE06 single point (44 atoms, 9 k-points, spin-polarised, cell with vacuum): 30 min on 16 vCPUs (AMD EPYC).", "HSE06 single point (66 atoms, 12 k-points, spin-polarised, cell with vacuum): 2.4 h on 32 vCPUs (AMD EPYC).", "r²SCAN single point, 3 runs (spin-polarised, cell with vacuum): from 6.0 min (66 atoms, 12 k-points) to 37 min (110 atoms, 15 k-points) on 16 vCPUs (AMD EPYC), summing to 78 min.", "r²SCAN single point, 2 runs (110 atoms, 54 k-points, spin-polarised, cell with vacuum): 73 min to 1.7 h each on 32 vCPUs (AMD EPYC).", "r²SCAN relaxation in a fixed cell, 2 runs (66 atoms, spin-polarised, cell with vacuum): 26 min (24 k-points, 3 steps) and 33 min (12 k-points, 7 steps) on 16 vCPUs (AMD EPYC).", "r²SCAN relaxation in a fixed cell (110 atoms, 24 k-points, spin-polarised, cell with vacuum, 5 steps): 66 min on 32 vCPUs (AMD EPYC).", "r²SCAN single point with band energies (110 atoms, 54 k-points, bands at 17 k-points, spin-polarised, cell with vacuum): 1.8 h on 32 vCPUs (AMD EPYC).", "HSE06 single point, with its SCF unconverged (66 atoms, 12 k-points, spin-polarised, cell with vacuum): 11 min on 32 vCPUs (AMD EPYC).", "Together these used 585 vCPU-hours.", "These runs were for 5 cuts of its faces together."]}}